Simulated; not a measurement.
{"subject": "Diffusion of one Na adatom on bare NiSi(010), in the setting Pnma, whose b is the shortest axis", "series": ["Adatoms on bare NiSi(010), in the setting Pnma, whose b is the shortest axis, in which the adatom changes", "Na adatoms on bare faces of compounds and semiconductors, in which the substrate changes"], "substrate": "The cell has Ni₄₀Si₄₀ and one adatom, in 10.18 × 11.09 Å at 90°, and is 22.1 Å high. The slab was cut from the bulk crystal, with 5 atomic layers. The lowest 2 are held at the bulk's places. Its lattice constants are r²SCAN+rVV10's. This five-layer slab takes a (1×2) distortion of up to 0.5 Å, which is calculated and not a measured one, and an adsorbate can change it. So a structure in which the slab's atoms have moved far can count some of that gain as binding. The clean slab was relaxed in each semilocal method, also from one random shake, which found nothing lower by over 0.02 eV.", "method": {"r²SCAN+rVV10": "Plane-wave PAW in the DFT code, with a cutoff of 510 eV (the middle of a smooth one), 3 × 3 k-points centred on Γ, Gaussian smearing of 0.15 eV extrapolated to zero, and a dipole correction. Sites and saddles were run without spin, unless a test of each found a lower magnetic state. Each site and saddle is converged to 0.03 eV/Å on DFT's own forces, and each saddle's DFT curvature along its path is negative or nearly zero, unless a doubt says otherwise. Forces had an SCF tolerance of 1e-6 eV an atom, which is looser than the default. Each energy had the default, and the program's search for lower electronic states.", "rev-vdW-DF2": "Converged in the same way in the same cell, with a cutoff of 420 eV. Its points began at r²SCAN+rVV10's, and it had no search of its own for other sites or paths.", "RPBE": "Converged in the same way in the same cell, with a cutoff of 420 eV. Its points began at r²SCAN+rVV10's, and it had no search of its own for other sites or paths.", "search": "The learned potential PET-OMat-S v1.0.0, corrected to this case's 56 r²SCAN+rVV10 points, proposed the structures. From 25 unlike places it found 2 sites and traced 4 paths between sites. Exchange with the surface's atoms isn't covered. Every energy here is DFT's, but which sites a saddle joins, and the stability of each point in other directions, rest on that corrected potential.", "left_out": "The energies have no zero-point or thermal part, and no spin–orbit coupling. The cell is neutral, and the surface has no defects but those named."}, "known_errors": ["Against 87 measured barriers on flat faces, mostly of metals, r²SCAN+rVV10's median error is 26% (0.08 eV), more often too high than too low, which misses our mark of 20%. Between cases that share an adatom or a substrate and differ by over 0.1 eV, it has the right order in 169 of 186 pairs, with a mean error of 47% of the mean difference. The measurements have errors too, and those of different laboratories sometimes differ severalfold. Only 9 of them aren't on metals (Ge(001), Si(001), TiO2(110), graphene), and there the median error is 31% (0.09 eV), or 26% in PBEsol.", "Against 26 measured adsorption energies of metal atoms, nearly all on metals, r²SCAN+rVV10's median error is 26% (0.53 eV; always guessing the measured median gives 15%), and it binds too strongly in 21. That misses our mark of 10%.", "A harder search from other starts, begun on another potential, was made for 19 random cases of this sort (4 slower ones, on the less symmetric faces above all, had not ended, and may do worse). It changed 1 of 18 barriers by over 0.03 eV (+0.12 eV), and 3 more had a value in only one of the searches. Rearranged structures are only met by chance, and it met one over 0.1 eV below the usual search's lowest in 4 of those cases. In one its lowest site was 0.1 eV (3%) lower.", "Thicker or wider slabs of this sort weren't tried with an adatom."], "meanings": "An adsorption energy is from the clean slab and the free atom, and is negative where the atom binds. A barrier for hopping is the highest saddle on the lowest route that was found from the adatom's lowest site to a copy of it, less that site's energy. A structure counts as rearranged, and not as a site, if an atom of the slab has left its place, or if the adatom lies over 2 Å below where it would touch the slab from above (by covalent radii).", "energies_eV": {"barrier for hopping, in the easiest direction": {"r²SCAN+rVV10": 0.213, "rev-vdW-DF2": 0.19, "RPBE": 0.171}, "adsorption energy": {"r²SCAN+rVV10": -2.375, "rev-vdW-DF2": -2.169, "RPBE": -1.967}}, "not_found": ["r²SCAN+rVV10 has no barrier for hopping in any other direction, as it didn't converge on a saddle at the top of the path."], "agreement_between_methods": ["The barrier for hopping spans 0.042 eV among these 3 methods, or 22% of their mean size.", "The adsorption energy spans 0.408 eV among these 3 methods, or 19% of their mean size.", "They agree on the sign of each energy that more than one of them gives."], "rates_per_second": {"about": "At 25, 100, 250 and 400 °C, for crossing one copy of that saddle from the site that its barrier counts from, by transition-state theory with no tunnelling or recrossing. Every method takes r²SCAN+rVV10's prefactors, which treat the adatom alone, on a held slab, as a quantum harmonic oscillator. The prefactors haven't been checked against measurements, and an error of 0.1 eV in a barrier changes a rate 49-fold at 25 °C and 5.6-fold at 400 °C.", "hopping, in the easiest direction": {"prefactor": "2.2e12, 2.2e12, 2.2e12, 2.2e12 (from vibrations of 2.9, 3.2 and 4.2 THz at the site, and 3.6 and 4.8 THz across the saddle)", "note": "The barrier is under 3 kT from 400 °C in RPBE. The motion is then no longer by separate hops, and the rate is only a scale.", "r²SCAN+rVV10": "5.6e8, 3.0e9, 2.0e10, 5.7e10", "rev-vdW-DF2": "1.4e9, 6.1e9, 3.3e10, 8.5e10", "RPBE": "2.9e9, 1.1e10, 5.1e10, 1.2e11", "fastest_over_slowest": "5.1, 3.7, 2.5, 2.1"}}, "routes_in_r²SCAN+rVV10": {"barrier for hopping, in the easiest direction": "On the corrected potential the route has 2 moves, of 3.3 and 3.3 Å, and advances by (5.1, 0.0) Å."}, "sites_and_saddles_in_r²SCAN+rVV10": {"lowest site": {"nearest_neighbours_A": "1 Ni at 2.87, 2 Si at 3.01", "height_over_the_clean_slab's_outermost_atom_A": 1.92, "most_displaced_atom_of_the_slab": "Si, by 0.10 Å", "adatom's_Bader_charge_e": 0.84, "adatom's_Hirshfeld_moment_muB": 0.0, "change_in_the_work_function_eV": -0.87, "atoms_around_the_adatom_A": "Na 0.00 0.00 0.00; Ni 1.05 1.74 -2.02; Si 0.22 -2.38 -1.83; Si -2.37 0.26 -1.85; Si 2.74 0.31 -1.89; Ni -1.45 2.46 -1.98; Si -0.50 0.88 -3.40; Ni 1.15 -0.73 -3.34; Ni -1.38 -1.33 -3.35"}, "saddle of the hop in the easiest direction": {"energy_over_the_lowest_site_eV": 0.213, "nearest_neighbours_A": "2 Si at 2.90, 1 Ni at 3.61", "height_over_the_clean_slab's_outermost_atom_A": 2.3, "most_displaced_atom_of_the_slab": "Si, by 0.10 Å", "adatom's_Bader_charge_e": 0.84, "adatom's_Hirshfeld_moment_muB": 0.0, "change_in_the_work_function_eV": -1.2, "adatom's_rough_share_of_the_motion_along_the_path": 0.99, "atoms_around_the_adatom_A": "Na 0.00 0.00 0.00; Si -1.29 -1.35 -2.21; Si 1.30 1.31 -2.24; Ni -0.42 2.72 -2.33; Ni -0.31 0.26 -3.75; Ni 2.10 -2.79 -2.37"}}, "clean_surface": {"work_function_eV": {"r²SCAN+rVV10": 4.83, "rev-vdW-DF2": 4.97, "RPBE": 4.65}, "top_layer's_d_band_centre_from_the_Fermi_level_eV": {"r²SCAN+rVV10": {"Ni": -1.93}}}, "free_atom": {"moment_muB": {"r²SCAN+rVV10": 1.0, "rev-vdW-DF2": 1.0, "RPBE": 1.0}}, "run_times": ["r²SCAN+rVV10 relaxation of a clean slab (80 atoms): 416 s on 16 vCPUs (AMD EPYC).", "search for sites and paths on the learned potential PET-OMat-S v1.0.0 (81 atoms): 177 s on 8 vCPUs (Intel Xeon).", "r²SCAN+rVV10 single points that steer the search in the DFT code, 8 runs (81 atoms): 10 to 16 s each on one H100.", "search for sites and paths on the learned potential PET-OMat-S v1.0.0, corrected to the DFT points so far, 5 runs (81 atoms): 140 to 506 s each on 8 vCPUs (AMD EPYC, Intel Xeon).", "r²SCAN+rVV10 points that settle a minimum, and its search for lower states, in the DFT code (81 atoms): 56 s on one H100.", "r²SCAN+rVV10 points that settle a saddle, and its search for lower states, in the DFT code, 6 runs (81 atoms): 49 to 62 s each on one H100.", "r²SCAN+rVV10 single point of a clean slab, with the search for lower states, in the DFT code (80 atoms): 361 s on 16 vCPUs (AMD EPYC).", "r²SCAN+rVV10 states of a free atom in the DFT code (1 atoms): 128 s on 8 vCPUs (Intel Xeon).", "r²SCAN+rVV10 single points for the adatom's vibrations in the DFT code, 2 runs (81 atoms): 21 to 38 s each on one H100.", "rev-vdW-DF2 relaxation of a clean slab, 2 runs (80 atoms): 69 to 359 s each on 16 vCPUs (AMD EPYC).", "rev-vdW-DF2 single point of a clean slab, with the search for lower states, in the DFT code (80 atoms): 268 s on 16 vCPUs (AMD EPYC).", "rev-vdW-DF2 states of a free atom in the DFT code (1 atoms): 87 s on 8 vCPUs (Intel Xeon).", "rev-vdW-DF2 points that settle a minimum, and its search for lower states, in the DFT code (81 atoms): 30 s on one H100.", "rev-vdW-DF2 points that settle a saddle, and its search for lower states, in the DFT code (81 atoms): 31 s on one H100.", "RPBE relaxation of a clean slab, 2 runs (80 atoms): 72 to 284 s each on 16 vCPUs (AMD EPYC).", "RPBE single point of a clean slab, with the search for lower states, in the DFT code (80 atoms): 242 s on 16 vCPUs (AMD EPYC).", "RPBE states of a free atom in the DFT code (1 atoms): 10 s on 8 vCPUs (AMD EPYC).", "RPBE points that settle a minimum, and its search for lower states, in the DFT code (81 atoms): 53 s on one H100.", "RPBE points that settle a saddle, and its search for lower states, in the DFT code (81 atoms): 36 s on one H100."]}